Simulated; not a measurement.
{"step": "SiClF* → SiF* + Cl*", "face": "C54-TiSi₂(131)", "about": "Part of a network of reactions for the thermal atomic layer deposition of TiSi2 on itself. The slab was cut from the crystal at rev-vdW-DF2's lattice (a = 4.805, b = 8.267, c = 8.541 Å), and is 7.5 Å thick, with its lowest 50% of atoms held and Si and Ti outermost. In rev-vdW-DF2 its surface energy is 10% above that of the lowest face that was tried, (111), at chemical potentials midway between those of the film's equilibria with its two neighbouring solids. In rev-vdW-DF2's tests of this slab with Cl, CO and an adatom, a finer k-mesh than the energies' moved an energy of adsorption by up to 0.01 eV (0.8%), a wider cell (where the site was the same) by 0.008 eV (0.5%), and more held layers by 0.01 eV (0.7%), where the percentages are of those energies' mean size. By rev-vdW-DF2's static energies this ending would take up more Si even at the film's Si-poor limit, so a lone fragment here binds to a face that would probably be partly covered. The film is taken to be this form of the crystal, though it may grow in another, or be amorphous.", "method": "Plane-wave PAW DFT in our DFT code. rev-vdW-DF2 made the structures and vibrations, from starts that learned potentials proposed, and r²SCAN+rVV10, optB88-vdW and RPBE are single points on those structures. optB88-vdW is close kin to rev-vdW-DF2, so their agreement shows little, and RPBE has no dispersion, so it binds large fragments too weakly. A star marks what is adsorbed. Each fragment is alone in its cell on a clean face, where a film that grows is crowded and rough. Energies are electronic, with no zero-point energy unless they say so. The slab is Ti24Si48, with its lowest 36 atoms held, in a cell of 1.11 nm² by 22.5 Å, with a dipole correction. Its k-mesh is 2×2 shifted for structures and 3×3 shifted for energies, which are extrapolated from a Gaussian smearing of 0.2 eV. Each energy had a search for lower electronic states. rev-vdW-DF2's also tested for a magnet, and the other methods have spin only where it found one. Wavenumbers are with the slab held still, so by the reduced mass the stretch of a bond to one of its atoms is too low, by up to about half where that atom is much the lighter. Reactants and products are each at their lowest found, and apart, from runs that aren't among those timed here. Atoms count as bonded within 1.22 times the sum of their covalent radii plus 0.1 Å, and hollows of different stacking aren't told apart.", "search": "The learned potential PET-MAD began 18 scans and 40 guesses with the bonds half made, and refined the lowest, which it also tried at 24 other places. Another learned potential climbed from 32 copies of the lowest tops. DFT tried 3 of the lowest paths, and a lower one may exist. Moves between sites and conformers are taken to be faster than the step. One calculator jumped between all these structures, which is the likely cause of any warning on its trajectory's energy.", "known_errors": ["Against 15 barriers of small molecules on Ru, Rh, Ir and NiAl, derived from measurements (three are those of functionals that match molecular beams, one of them RPBE), the mean absolute error was 0.41 eV (46% of the mean size) in rev-vdW-DF2, 0.50 (55%) in r²SCAN+rVV10, 0.35 (39%) in optB88-vdW and 0.16 (18%) in RPBE. On average rev-vdW-DF2 put the 7 from the gas 0.56 eV (77%) too low, the 5 splittings on the surface 0.29 eV (31%) too low and the 3 recombinations 0.28 eV (22%) too high. In rev-vdW-DF2, 29 differences between them of over 0.2 eV (0.87 on average) were 58% off, and 86% had the right sign. So rev-vdW-DF2 missed our pass mark (0.2 eV and 25%, with differences under 50% off and 85% right in sign). RPBE met it. Trends between faces are barely tested. No measured case had a halogen, a precursor or a large ligand, or was on Mo or a silicide.", "A random 162 steps were searched again on PET-MAD alone, about three times as hard and from another seed. In rev-vdW-DF2 its top was over 0.1 eV lower (about 14% of a typical barrier) in 24, and that much higher in 11. Only 10 of the lower ones were converged saddles that lead to the products, and those were at most 0.5 eV lower.", "As a test of the program alone, VASP made r²SCAN+rVV10 single points on the same structures for 1099 steps of smaller fragments without spin. Its barriers differed from our DFT code's by a mean 0.004 eV (0.6% of their mean size), and by at most 0.03."], "outcome": "In DFT a rough band between a minimum of the reactants and one of the products showed no saddle above both, so the top is the highest minimum on it.", "top_above_the_reactants_eV": {"rev-vdW-DF2": 0.02, "r²SCAN+rVV10": 0.02, "optB88-vdW": 0.01, "RPBE": 0.01, "range": "0.01 eV, of values near zero (0.01 eV without RPBE)"}, "reaction_energy_eV": {"rev-vdW-DF2": -0.4, "r²SCAN+rVV10": -0.36, "optB88-vdW": -0.45, "RPBE": -0.51, "range": "0.15 eV, 35% of their mean size (0.09 eV without RPBE)", "signs": "agree"}, "rates": {"about": "By transition-state theory, at kT/h over the highest in free energy of the top and the two sides, with no tunnelling, diffusion or count of equivalent paths. Where two fragments meet, a constant is per site, and is to be multiplied by both coverages. The adsorbate's atoms vibrate harmonically on a rigid slab, with imaginary modes and those under 50 cm⁻¹ raised to that, which understates the entropy of what is loosely bound.", "°C": [200, 300, 400], "forward": {"rev-vdW-DF2_zero_point_change_to_the_top_eV": 0.0, "rev-vdW-DF2_prefactor_over_the_top_at_300_°C_per_s": "1.9e+13", "log10_rate_constant_per_s": {"rev-vdW-DF2": [13.0, 13.1, 13.1], "r²SCAN+rVV10": [13.0, 13.1, 13.1], "optB88-vdW": [13.0, 13.1, 13.1], "RPBE": [13.0, 13.1, 13.1], "range": [0.0, 0.0, 0.0], "range_without_RPBE": [0.0, 0.0, 0.0]}}, "backward": {"rev-vdW-DF2_zero_point_change_to_the_top_eV": 0.0, "rev-vdW-DF2_prefactor_over_the_top_at_300_°C_per_s": "3.3e+12", "log10_rate_constant_per_s": {"rev-vdW-DF2": [7.9, 8.8, 9.3], "r²SCAN+rVV10": [8.3, 9.1, 9.6], "optB88-vdW": [7.4, 8.3, 9.0], "RPBE": [6.7, 7.8, 8.5], "range": [1.6, 1.3, 1.1], "range_without_RPBE": [0.9, 0.8, 0.6]}}}, "in_rev-vdW-DF2": {"apart": {"SiClF*": "F to 1 Ti; Si to 3 Si and 2 Ti; Cl to 1 Ti", "Cl*": "Cl to 1 Ti", "SiF*": "Si to 3 Si and 2 Ti"}, "along_the_path": {"before": {"eV_against_the_top_on_the_structures_mesh": 0.0, "parting_Si2–Cl3_Å": 2.29, "bonded": "F to 1 Ti; Si to 3 Si and 2 Ti; Cl to 1 Ti"}, "top": {"eV_against_the_top_on_the_structures_mesh": 0.0, "parting_Si2–Cl3_Å": 2.29, "bonded": "F to 1 Ti; Si to 3 Si and 2 Ti; Cl to 1 Ti"}, "after": {"eV_against_the_top_on_the_structures_mesh": -0.27, "parting_Si2–Cl3_Å": 3.29, "bonded": "Si to 3 Si and 2 Ti; Cl to 1 Ti"}}, "at_the_top": {"bonds_to_the_slab_Å": {"F1–Ti(s)": [2.4], "Si2–Si(s)": [2.34, 2.35, 2.52], "Si2–Ti(s)": [2.75, 2.77], "Cl3–Ti(s)": [2.5]}, "own_bonds_Å": {"F1–Si2": 1.7, "Si2–Cl3": 2.29}, "bader_charge_e": -0.69, "bader_charges_e": {"F1": -0.87, "Si2": 0.86, "Cl3": -0.69}, "work_function_eV": {"clean": 4.38, "with_it": 4.7}, "d_band_centre_of_the_bonded_atoms_when_clean_eV": 0.95, "largest_move_of_a_slab_atom_Å": 0.19, "wavenumbers_cm-1": "69 86 118 190 212 243 312 333 638", "structure_Å": "F1 0.00 0.00 2.06; Si2 0.67 1.16 1.01; Cl3 2.43 1.60 2.41; Ti(s) -0.49 -1.12 0.00; Si(s) 1.71 -0.03 -0.73; Si(s) -1.26 1.24 -0.61; Si(s) 0.49 3.25 -0.02; Ti(s) 3.13 1.99 0.04"}}, "notes": ["Another path has a saddle in rev-vdW-DF2, at +0.10 eV from this top."], "run_times": ["a search for a fragment's poses with the learned potential PET-MAD (75 atoms): 318 s on 16 vCPUs (Intel Xeon).", "a search for a step's saddles with the learned potential PET-MAD (75 atoms): 503 s on 16 vCPUs (AMD EPYC).", "rev-vdW-DF2 search for a saddle and its ends in our DFT code, with the learned potential PET-MAD choosing the steps, 2 runs (75 atoms): 286 to 1,088 s each on 16 vCPUs (AMD EPYC, Intel Xeon).", "rev-vdW-DF2 relaxation of a slab in our DFT code (72 atoms): 31 s on 16 vCPUs (AMD EPYC).", "rev-vdW-DF2 single point on a slab in our DFT code, with a search for lower electronic states, 3 runs (72 to 75 atoms): 17 to 235 s each on 16 vCPUs (AMD EPYC, Intel Xeon).", "r²SCAN+rVV10 single point on a slab in our DFT code, with a search for lower electronic states, 2 runs (72 to 75 atoms): 71 to 97 s each on 16 vCPUs (AMD EPYC).", "optB88-vdW single point on a slab in our DFT code, with a search for lower electronic states, 2 runs (72 to 75 atoms): 39 to 41 s each on 16 vCPUs (AMD EPYC, Intel Xeon).", "RPBE single point on a slab in our DFT code, with a search for lower electronic states, 2 runs (72 to 75 atoms): 38 to 51 s each on 16 vCPUs (Intel Xeon).", "searches for saddles and their ends with a learned potential, and not DFT (75 atoms): 18 s on one shared H100.", "rev-vdW-DF2 force constants of an adsorbate by finite differences in our DFT code (75 atoms): 265 s on 16 vCPUs (AMD EPYC)."]}